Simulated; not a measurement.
{"formula": "BaCa2Ag4", "space_group": "Immm", "property": "relaxed structure and formation energy", "method": {"name": "r²SCAN", "program": "dft", "known_error": "On alloys and other crystals with few anions or none in our tests, it missed measured formation enthalpies by 0.05 eV per atom and volumes by 1.5% on average. Its competing phases and elements may have used one too. Put on one zero, their energies agreed within 0.13 meV per atom in nine of ten, but about one magnetic run in fifty ended in another state."}, "notes": ["A learned potential took the relaxation's first steps, and DFT finished it. No distortion of lower symmetry was looked for, except any that an order of spins or orbitals brings, so the crystal may be unstable against one.", "The hull is built from a list of measured and predicted phases of these elements, in the same method. Most of those were relaxed by a learned potential and then loosely by DFT, which in a few left the potential's cell as it was.", "In our tests the cohesive energies of 22 transition metals missed by 0.4 eV per atom on average, and a compound carries its elements' errors in proportion.", "The states at the Fermi level are averaged over about 0.1 eV.", "A label such as Ag1 counts that element's sites, in the structure's order.", "The formation energy is relative to bcc Ba, fcc Ca and fcc Ag.", "Our list of phases has no other structure of this formula, so none was compared."], "values": {"formation_energy_eV_per_atom": -0.283, "energy_above_hull_meV_per_atom": 17, "cohesive_energy_eV_per_atom": 2.81, "band_gap_eV": 0.0, "states_at_fermi_level_per_eV_per_atom": 0.43, "unenhanced_sommerfeld_coefficient_mJ_per_K2_per_mol_of_atoms": 1.02, "density_g_per_cm3": 5.49, "volume_Å3_per_atom": 28.05, "magnetic_order": "none", "dimensions_of_bonding": 3, "is_polar": false, "nearest_neighbours_Å": {"Ag–Ag": 2.82, "Ca–Ag": 3.14, "Ba–Ag": 3.46}, "neighbours": {"Ba": "12 Ag (8 at 3.46 and 4 at 3.67 Å)", "Ca": "7 Ag (2 at 3.14, 1 at 3.17 and 4 at 3.24 Å) and 4 Ca at 3.98 Å", "Ag1": "3 Ag (2 at 2.82 and 1 at 2.85 Å), 2 Ca at 3.14 Å and 4 Ba at 3.46 Å", "Ag2": "2 Ag at 2.82 Å (112° apart), 5 Ca (1 at 3.17 and 4 at 3.24 Å) and 2 Ba at 3.67 Å"}, "lowest_mixture_of_other_formulas": [{"formula": "CaAg", "space_group": "Pnma", "share_of_atoms": 0.571, "formation_energy_eV_per_atom": -0.308, "structure_is_by_analogy": true}, {"formula": "BaAg2", "space_group": "P6/mmm", "share_of_atoms": 0.429, "formation_energy_eV_per_atom": -0.291, "structure_is_from": "the Materials Project"}], "energy_above_that_mixture_meV_per_atom": 17}, "structure": {"cell": {"a": 4.219, "b": 4.686, "c": 19.864}, "sites": [["Ba", "2a", 0, 0, 0], ["Ca", "4j", 0.5, 0, 0.311], ["Ag", "4i", 0, 0, 0.4282], ["Ag", "4j", 0.5, 0, 0.1512]], "relaxed_in": "r²SCAN", "before_relaxation": {"source": "a calculated one from the Alexandria database", "space_group": "Immm", "cell": {"a": 4.222, "b": 4.748, "c": 20.006}, "sites": [["Ba", "2a", 0, 0, 0], ["Ca", "4j", 0.5, 0, 0.3109], ["Ag", "4i", 0, 0, 0.4279], ["Ag", "4j", 0.5, 0, 0.1527]]}}, "notes_on_the_results": {"notes": ["The CaAg in the mixture lies 2 meV per atom below a measured form, which is in space group Cmcm (COD 1509163).", "The BaAg₂ in the mixture lies 7 meV per atom below a measured form, which is in space group Imma (COD 2009180).", "The relaxed crystal is itself among the listed phases, one from Alexandria.", "No lower state came from starting with parallel spins."]}, "run_times": {"relaxation_and_ground_state": ["The learned potential PET-MAD, first guess at the structure, which DFT may not use (7 atoms): 15 s on 4 vCPUs (Intel Xeon).", "r²SCAN single point, 5 runs (7 atoms): from 10 s (160 k-points, light settings) to 23 s (160 k-points, spin-polarised, light settings) on 4 vCPUs (AMD EPYC), summing to 89 s.", "r²SCAN relaxation, 2 runs (7 atoms, 5 steps): 10 s (200 k-points) and 19 s (480 k-points) on 16 vCPUs (AMD EPYC).", "r²SCAN single point with band energies (7 atoms, 240 k-points, bands at 186 k-points): 15 s on 16 vCPUs (AMD EPYC).", "Together these used 19 vCPU-minutes."]}}